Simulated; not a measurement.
{"material": "bilayer Sb₂Te₃", "family": "van der Waals bilayers", "design": {"layer": "Sb2Te3"}, "joint": "bilayer Sb₂Te₃", "method": "Two layers in vacuum, at 0 K, with their atoms and lattice relaxed in r²SCAN+rVV10 (PAW, 500 eV, and 700 eV for the lattice). They are also pressed up to 1.2 Å closer and relaxed again, and the lower minimum is kept. Stiffnesses are those between the layers' centres of mass, with each plane of atoms free to move as a whole, and that for shear is the mean of two directions. The parted layers keep the joint's lattice. Where a crystal has two unlike gaps that alternate, only one is calculated. Band gaps are found on a k-mesh, where any spin–orbit shift is r²SCAN's, and any shift to HSE06 is interpolated from a mesh that may be coarser. Energies and forces have no spin–orbit coupling or dipole correction. No other stacking, magnetic order or charge-density wave is sought.", "check_against_measurements": {"summary": "Against the shear modes of few-layer graphene, hBN and 18 stacks of chalcogenides, measured by Raman scattering or pump and probe, the mean shear stiffness was 38% off in a change between two of them, and it met the check's bar only without Bi₂Te₃ (Zhao et al., 2014), which had been set aside beforehand. It was too low in every case, and by 26 to 62% in the tellurides, among them MnBi₂Te₄ (Bartram et al., 2022), the only magnet or ternary, and one crystal's softer direction was threefold off (Froehlicher et al., 2017). Against breathing modes the normal stiffness was too low in 17 of 20 crystals, and most of its error is from Bi₂Te₃ and MnBi₂Te₄, whose measurements others contradict. The gap was 0.15 Å wider on average than 26 bulk crystals' (Crystallography Open Database), or 0.08 Å without the four whose outermost atoms are pnictogens. The work of separation missed its bar, and at 0.19 J/m² off in a change did no better than predicting none.", "properties": {"shear stiffness": {"bar": "met", "least_change_taken_as_resolved": "40%"}, "normal stiffness": {"bar": "missed, with an error in a change of 76% on all 20 crystals, against a bar of 28%, and 104% for predicting no change", "least_change_taken_as_resolved": "80%"}, "gap between the layers": {"bar": "missed, with an error in a change of 0.33 Å, against a bar of 0.15, and 0.64 for predicting no change", "least_change_taken_as_resolved": "0.35 Å"}}, "failed": {"work of separation": "an error in a change of 0.19 J/m², against a bar of 0.10 and 0.19 for predicting no change"}}, "start": "The layers began as they lie in a measured crystal (the Crystallography Open Database's entry 9007590; Anderson and Krause, Acta Crystallographica B, 1974). Their gap began at 2.81 Å. Once relaxed, they were pressed 1.2 Å closer and relaxed again, which led to the same energy, within 0.002 J/m².", "spins": "The calculation has no spin polarisation.", "k_mesh": [15, 15], "values": {"normal_stiffness_GPa_per_nm": 35.1, "breathing_mode_per_cm": 17.3, "breathing_mode_share_of_rigid_motion": 0.99, "shear_stiffness_GPa_per_nm": 17.4, "shear_modes_per_cm": [12.2, 12.2], "gap_between_outermost_nuclei_angstrom": 2.992, "nearest_atoms": "Te–Te", "nearest_distance_angstrom": 3.88, "work_of_separation_J_per_m2": 0.323, "rigid_pull_angstrom_and_J_per_m2": [[-0.3645, 0.0335], [-0.1845, 0.0075], [-0.0045, 0.0], [0.1755, 0.0053], [0.3555, 0.0191], [0.5355, 0.0382], [0.7155, 0.0603], [0.8955, 0.0835], [1.0755, 0.1065]], "one_layer_as_it_lies_in_the_joint": {"method": "HSE06 plus r²SCAN's spin–orbit shift", "band_gap_eV": 0.73}, "bilayer": {"method": "HSE06 plus r²SCAN's spin–orbit shift", "band_gap_eV": 0.35}}, "structure_before_relaxing": {"lattice_angstrom": [[4.264, 0.0, 0.0], [-2.132, 3.6927, 0.0], [0.0, 0.0, 32.4]], "symbols": ["Sb", "Te", "Te", "Sb", "Te", "Sb", "Te", "Te", "Sb", "Te"], "positions_angstrom": [[0.0, 0.0, 13.118], [0.0, 2.462, 14.795], [2.132, 1.231, 11.124], [0.0, 2.462, 9.13], [0.0, 0.0, 7.452], [2.132, 1.231, 23.27], [0.0, 0.0, 24.948], [0.0, 2.462, 21.276], [0.0, 0.0, 19.282], [2.132, 1.231, 17.605]], "layer": [0, 0, 0, 0, 0, 1, 1, 1, 1, 1]}, "structure": {"lattice_angstrom": [[4.2735, 0.0, 0.0], [-2.1368, 3.701, 0.0], [0.0, 0.0, 32.4]], "symbols": ["Sb", "Te", "Te", "Sb", "Te", "Sb", "Te", "Te", "Sb", "Te"], "positions_angstrom": [[0.0, 0.0, 13.002], [0.0, 2.467, 14.706], [2.137, 1.234, 11.018], [0.0, 2.467, 9.032], [0.0, 0.0, 7.342], [2.137, 1.234, 23.372], [0.0, 0.0, 25.063], [0.0, 2.467, 21.387], [0.0, 0.0, 19.403], [2.137, 1.234, 17.698]], "layer": [0, 0, 0, 0, 0, 1, 1, 1, 1, 1]}, "run_times": ["r²SCAN+rVV10 relaxation of the lattice in the DFT code, 2 runs (10 atoms): 53 to 118 s each on 16 vCPUs (AMD EPYC).", "r²SCAN+rVV10 relaxation (10 atoms): 8 s on 16 vCPUs (AMD EPYC).", "r²SCAN+rVV10 relaxation, 2 runs (5 atoms): 94 to 95 s each on 4 vCPUs (Intel Xeon).", "r²SCAN+rVV10 single points, 6 runs (10 atoms): 88 to 1,648 s each on 16 vCPUs (AMD EPYC, Intel Xeon).", "r²SCAN+rVV10 band edges, 4 runs (5 to 10 atoms): 7 to 13 s each on 16 vCPUs (AMD EPYC, Intel Xeon).", "r²SCAN spin–orbit band edges, 2 runs (5 to 10 atoms): 25 to 182 s each on 16 vCPUs (AMD EPYC, Intel Xeon).", "HSE06 band edges, 2 runs (5 to 10 atoms): 31 to 83 s each on 16 vCPUs (Intel Xeon)."]}